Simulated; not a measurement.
{"subject": "Diffusion of one Mo adatom on Cu(100) with Pd in a quarter of its top layer", "series": ["Adatoms on Cu(100) with Pd in a quarter of its top layer, in which the adatom changes", "Mo adatoms on Cu(100), with a solute in a quarter of its top layer, in which the solute changes"], "substrate": "The cell has Cu₇₆Pd₄ and one adatom, in 10.07 × 10.07 Å at 90°, and is 22.6 Å high. It was cut from the fcc crystal (a = 3.561 Å in r²SCAN+rVV10), with close-packed rows along x, and its lowest 32 atoms are held. The added element's arrangement is a chosen model, p(2×2), and wasn't compared with others, such as mixed, clustered or misfitted ones. The clean slab was relaxed in each semilocal method, also from one random shake, which found nothing lower by over 0.02 eV. No other reconstruction was tried, whatever the real face does.", "method": {"r²SCAN+rVV10": "Plane-wave PAW in the DFT code, with a cutoff of 450 eV (the middle of a smooth one), 3 × 3 k-points centred on Γ, Gaussian smearing of 0.15 eV extrapolated to zero, and a dipole correction. Spin is collinear, with a free moment. Each site and saddle is converged to 0.03 eV/Å on DFT's own forces, and each saddle's DFT curvature along its path is negative or nearly zero, unless a doubt says otherwise. Forces had an SCF tolerance of 1e-6 eV an atom, which is looser than the default. Each energy had the default, and the program's search for lower electronic states.", "PBEsol": "Converged in the same way at its own lattice constant (+0.1%), with a cutoff of 420 eV. Its points began at r²SCAN+rVV10's, and it had no search of its own for other sites or paths.", "RPBE": "Converged in the same way at its own lattice constant (+3.2%), with a cutoff of 420 eV. Its points began at r²SCAN+rVV10's, and it had no search of its own for other sites or paths.", "search": "The learned potential PET-MAD-S v1.6.0 and then PET-OMat-S v1.0.0, corrected to this case's 40 r²SCAN+rVV10 points, proposed the structures. From 9 unlike places it found 1 site and traced 2 paths between sites, and 5 exchanges with one surface atom, of which DFT followed the lowest if it came within about 0.6 eV of the hops. Every energy here is DFT's, but which sites a saddle joins, and the stability of each point in other directions, rest on that corrected potential.", "left_out": "The energies have no zero-point or thermal part, and no spin–orbit coupling. The cell is neutral, and the surface has no defects but those named."}, "known_errors": ["No measurement on a strained, capped, alloyed or partly covered metal was compared. Against 87 measured barriers on flat faces, mostly of metals, r²SCAN+rVV10's median error is 26% (0.08 eV), more often too high than too low, which misses our mark of 20%. Between cases that share an adatom or a substrate and differ by over 0.1 eV, it has the right order in 169 of 186 pairs, with a mean error of 47% of the mean difference. The measurements have errors too, and those of different laboratories sometimes differ severalfold. On the 67 that all three have, the median errors are 25% in r²SCAN+rVV10, 26% in PBEsol and 19% in RPBE.", "Against 26 measured adsorption energies of metal atoms, nearly all on metals, r²SCAN+rVV10's median error is 26% (0.53 eV; always guessing the measured median gives 15%), and it binds too strongly in 21. That misses our mark of 10%.", "A harder search from other starts, begun on another potential, was made for 24 random cases of this sort. It changed none of 31 barriers by over 0.03 eV, and 2 more had a value in only one of the searches. Rearranged structures are only met by chance, and it met one over 0.1 eV below the usual search's lowest in 1 of those cases. In one its lowest site was 1.6 eV (20%) higher.", "In 15 random cases on flat metals, two more layers with a finer k-mesh and more vacuum changed barriers by a mean of 0.01 eV (2% of their mean size) and at most 0.03 eV, and adsorption energies by a mean of 0.04 eV (1% or less of their mean size) and at most 0.14 eV. In 1 case the larger cell gave no barrier. In one more the two cells' lowest sites were unlike structures, 2.8 eV apart.", "In 11 random cases on flat metals, a wider cell changed barriers by a mean of 0.01 eV (3% of their mean size) and at most 0.07 eV, and adsorption energies by a mean of 0.04 eV (1% of their mean size) and at most 0.11 eV. In one more the two cells' lowest sites were unlike structures, 1.1 eV apart."], "meanings": "An adsorption energy is from the clean slab and the free atom, and is negative where the atom binds. A barrier for hopping is the highest saddle on the lowest route that was found from the adatom's lowest site to a copy of it, less that site's energy. A structure counts as rearranged, and not as a site, if an atom of the slab has left its place, or if the adatom lies over 2 Å below where it would touch the slab from above (by covalent radii).", "energies_eV": {"barrier for hopping, in the easiest direction": {"r²SCAN+rVV10": 0.451, "PBEsol": 0.628, "RPBE": 0.465}, "adsorption energy": {"r²SCAN+rVV10": -2.747, "PBEsol": -3.282, "RPBE": -2.263}}, "not_found": ["The barrier for exchange with a surface atom isn't given in r²SCAN+rVV10, PBEsol and RPBE, as r²SCAN+rVV10's lowest route slides a whole endless row of the surface, which only so small a cell allows. That route's top lies 0.81, 0.53 and 0.58 eV above the site."], "agreement_between_methods": ["The barrier for hopping spans 0.177 eV among these 3 methods, or 34% of their mean size.", "The adsorption energy spans 1.019 eV among these 3 methods, or 37% of their mean size.", "They agree on the sign of each energy that more than one of them gives."], "rates_per_second": {"about": "At 25, 100, 250 and 400 °C, for crossing one copy of that saddle from the site that its barrier counts from, by transition-state theory with no tunnelling or recrossing. Every method takes r²SCAN+rVV10's prefactors, which treat the adatom alone, on a held slab, as a quantum harmonic oscillator. The prefactors haven't been checked against measurements, and an error of 0.1 eV in a barrier changes a rate 49-fold at 25 °C and 5.6-fold at 400 °C.", "hopping, in the easiest direction": {"prefactor": "2.9e12, 2.9e12, 2.8e12, 2.8e12 (from vibrations of 2.3, 2.7 and 3.8 THz at the site, and 2.1 and 4.1 THz across the saddle)", "r²SCAN+rVV10": "6.8e4, 2.3e6, 1.3e8, 1.2e9", "PBEsol": "6.9e1, 9.4e3, 2.5e6, 5.7e7", "RPBE": "3.9e4, 1.5e6, 9.4e7, 9.4e8", "fastest_over_slowest": "9.8e2, 2.5e2, 51, 21"}}, "routes_in_r²SCAN+rVV10": {"barrier for hopping, in the easiest direction": "Routes of this height span the whole plane. On the corrected potential one of them has 2 moves, of 2.4 and 2.7 Å, and advances by (-5.0, 0.0) Å."}, "sites_and_saddles_in_r²SCAN+rVV10": {"lowest site": {"place": "a fourfold hollow", "nearest_neighbours_A": "1 Cu at 2.59, 1 Cu at 2.62, 1 Cu at 2.63, 1 Pd at 2.65", "height_over_the_clean_slab's_outermost_atom_A": 1.81, "most_displaced_atom_of_the_slab": "Cu, by 0.06 Å", "adatom's_Bader_charge_e": 0.45, "adatom's_Hirshfeld_moment_muB": 3.97, "cell's_moment_muB": 4.53, "change_in_the_work_function_eV": -0.6, "atoms_around_the_adatom_A": "Mo 0.00 0.00 0.00; Cu -1.22 -1.20 -1.94; Cu 1.35 -1.16 -1.92; Cu -1.18 1.37 -1.91; Pd 1.37 1.40 -1.78; Cu 0.08 0.10 -3.69"}, "saddle of the hop": {"energy_over_the_lowest_site_eV": 0.451, "place": "0.4 Å from a bridge", "nearest_neighbours_A": "1 Cu at 2.48, 1 Pd at 2.62", "height_over_the_clean_slab's_outermost_atom_A": 2.02, "most_displaced_atom_of_the_slab": "Cu, by 0.17 Å", "adatom's_Bader_charge_e": 0.43, "adatom's_Hirshfeld_moment_muB": 4.37, "cell's_moment_muB": 4.81, "change_in_the_work_function_eV": -0.64, "adatom's_rough_share_of_the_motion_along_the_path": 0.94, "atoms_around_the_adatom_A": "Mo 0.00 0.00 0.00; Cu 0.00 -0.92 -2.30; Pd 0.00 1.64 -2.04; Cu -2.47 -0.89 -2.10; Cu 2.47 -0.89 -2.10; Cu -2.51 1.62 -2.10; Cu 2.51 1.62 -2.10; Pd 0.00 -3.40 -2.01; Cu -1.28 0.38 -3.94; Cu 1.28 0.38 -3.94"}, "saddle of the exchange, whose barrier isn't given": {"nearest_neighbours_A": "1 Cu at 2.39, 1 Cu at 2.47, 1 Cu at 2.48, 1 Pd at 2.62, 1 Pd at 2.63", "height_over_the_clean_slab's_outermost_atom_A": 1.26, "most_displaced_atom_of_the_slab": "Cu, by 2.25 Å, with its neighbours 2 Cu at 2.30, 1 Mo at 2.39 Å", "adatom's_Bader_charge_e": 0.56, "adatom's_Hirshfeld_moment_muB": 2.82, "cell's_moment_muB": 3.38, "change_in_the_work_function_eV": -0.21, "adatom's_rough_share_of_the_motion_along_the_path": 0.33, "atoms_around_the_adatom_A": "Mo 0.00 0.00 0.00; Cu 2.39 0.00 -0.05; Cu -1.47 1.37 -1.42; Cu -1.54 -1.33 -1.42; Pd 1.05 -2.18 -1.00; Pd 1.05 2.20 -1.00; Cu -0.16 0.01 -3.00; Cu 2.27 0.01 -2.98; Cu -0.19 -2.51 -3.19; Cu -0.19 2.55 -3.19; Cu 3.59 1.40 -1.42; Cu 3.65 -1.36 -1.42; Cu -2.71 0.02 -3.15; Cu -1.24 -3.77 -1.36"}, "end of the exchange": {"nearest_neighbours_A": "1 Pd at 2.52, 1 Cu at 2.54, 1 Pd at 2.58, 1 Cu at 2.59, 1 Cu at 2.62, 1 Cu at 2.64, 3 Cu at 2.66", "height_over_the_clean_slab's_outermost_atom_A": 0.1, "most_displaced_atom_of_the_slab": "Cu, by 2.66 Å, with its neighbours 2 Cu at 2.40, 1 Mo at 2.54, 1 Pd at 2.55 Å", "place": "in the place of the atom that it pushed out", "adatom's_Bader_charge_e": 0.68, "adatom's_Hirshfeld_moment_muB": 2.01, "cell's_moment_muB": 2.78, "change_in_the_work_function_eV": -0.18, "atoms_around_the_adatom_A": "Mo 0.00 0.00 0.00; Pd -0.01 -2.52 -0.06; Cu 1.54 1.28 1.55; Pd 0.00 2.58 -0.02; Cu -2.58 0.03 -0.24; Cu 2.62 0.02 -0.18; Cu 1.27 -1.22 -1.97; Cu -1.27 -1.23 -1.99; Cu -1.25 1.28 -1.97; Cu 1.26 1.28 -1.97; Cu 2.51 -2.47 -0.20; Cu -2.52 -2.46 -0.21; Cu -2.51 2.53 -0.20; Cu 2.54 2.58 -0.21; Cu 0.00 0.03 -3.76"}}, "clean_surface": {"work_function_eV": {"r²SCAN+rVV10": 4.77, "PBEsol": 4.82, "RPBE": 4.49}, "top_layer's_d_band_centre_from_the_Fermi_level_eV": {"r²SCAN+rVV10": {"Cu": -2.41, "Pd": -2.31}}}, "free_atom": {"moment_muB": {"r²SCAN+rVV10": 6.0, "PBEsol": 6.0, "RPBE": 6.0}}, "run_times": ["r²SCAN+rVV10 relaxation of a bulk metal in the DFT code (1 atoms): 8 s on 8 vCPUs (AMD EPYC).", "r²SCAN+rVV10 relaxation of a clean slab (80 atoms): 378 s on 16 vCPUs (AMD EPYC).", "search for sites and paths on the learned potential PET-MAD-S v1.6.0 (81 atoms): 389 s on 8 vCPUs (Intel Xeon).", "r²SCAN+rVV10 single points that steer the search in the DFT code, 10 runs (81 atoms): 155 to 500 s each on 16 vCPUs (AMD EPYC, AMD EPYC 9R45, Intel Xeon).", "search for sites and paths on the learned potential PET-OMat-S v1.0.0, corrected to the DFT points so far, 3 runs (81 atoms): 199 to 276 s each on 8 vCPUs (AMD EPYC, Intel Xeon).", "r²SCAN+rVV10 points that settle a minimum, and its search for lower states, in the DFT code, 2 runs (81 atoms): 539 to 574 s each on 16 vCPUs (AMD EPYC, Intel Xeon).", "r²SCAN+rVV10 points that settle a saddle, and its search for lower states, in the DFT code, 3 runs (81 atoms): 389 to 2,104 s each on 16 vCPUs (AMD EPYC, AMD EPYC 9755).", "r²SCAN+rVV10 single point of a clean slab, with the search for lower states, in the DFT code (80 atoms): 488 s on 16 vCPUs (AMD EPYC).", "r²SCAN+rVV10 states of a free atom in the DFT code (1 atoms): 25 s on 8 vCPUs (AMD EPYC).", "r²SCAN+rVV10 single points for the adatom's vibrations in the DFT code, 2 runs (81 atoms): 440 to 1,544 s each on 16 vCPUs (AMD EPYC, Intel Xeon).", "PBEsol relaxation of a bulk metal in the DFT code (1 atoms): 7 s on 8 vCPUs (AMD EPYC).", "PBEsol relaxation of a clean slab, 2 runs (80 atoms): 24 to 268 s each on 16 vCPUs (AMD EPYC, Intel Xeon).", "PBEsol single point of a clean slab, with the search for lower states, in the DFT code (80 atoms): 751 s on 16 vCPUs (Intel Xeon).", "PBEsol states of a free atom in the DFT code (1 atoms): 10 s on 8 vCPUs (AMD EPYC).", "PBEsol points that settle a minimum, and its search for lower states, in the DFT code (81 atoms): 343 s on 16 vCPUs (AMD EPYC).", "PBEsol points that settle a saddle, and its search for lower states, in the DFT code, 3 runs (81 atoms): 368 to 804 s each on 16 vCPUs (AMD EPYC, Intel Xeon Platinum 8488C).", "RPBE relaxation of a bulk metal in the DFT code (1 atoms): 6 s on 8 vCPUs (AMD EPYC).", "RPBE relaxation of a clean slab, 2 runs (80 atoms): 19 to 389 s each on 16 vCPUs (AMD EPYC).", "RPBE single point of a clean slab, with the search for lower states, in the DFT code (80 atoms): 253 s on 16 vCPUs (AMD EPYC).", "RPBE states of a free atom in the DFT code (1 atoms): 9 s on 8 vCPUs (AMD EPYC).", "RPBE points that settle a minimum, and its search for lower states, in the DFT code (81 atoms): 605 s on 16 vCPUs (AMD EPYC).", "RPBE points that settle a saddle, and its search for lower states, in the DFT code, 3 runs (81 atoms): 1,136 to 1,595 s each on 16 vCPUs (Intel Xeon)."]}